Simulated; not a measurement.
{"formula": "CoInTiS3", "space_group": "P2_1/m", "property": "magnetic ground state among collinear orders", "method": {"name": "r²SCAN+rVV10", "program": "dft", "known_error": "On insulators without a U in our tests, it told rightly whether a magnet has a net moment or is an antiferromagnet in 124 of 135, missed measured ordered moments by 0.4 μB on average, and gave an order to 9 of 22 that really have none. Its competing phases and elements may have used any of our builds. Put on one zero, their energies agreed within 0.13 meV per atom in nine of ten, but about one magnetic run in fifty ended in another state."}, "notes": ["The moments are spins alone, and a site's is that within a sphere whose radius is about 0.4 of its atom's shortest bond.", "A label such as S3 counts that element's sites, in the structure's order.", "r²SCAN's large moments can open a gap in a chalcogenide or pnictide of Fe, Co or Ni that is really a metal, as FeSe is, though a real gap may also be over twice as wide.", "r²SCAN puts the magnetic metals Cr, Fe and Co too low in energy beside many of their compounds, so this crystal's energy above the hull may be too high."], "caution": "Some of these results are doubtful; see the notes after them.", "structure": {"cell": {"a": 7.61, "b": 3.477, "c": 9.832, "beta": 114.21}, "sites": [["Co", "2e", 0.0619, 0.25, 0.1167], ["In", "2e", 0.3198, 0.25, 0.7869], ["Ti", "2e", 0.7113, 0.25, 0.6627], ["S", "2e", 0.0741, 0.25, 0.347], ["S", "2e", 0.5469, 0.25, 0.3822], ["S", "2e", 0.7667, 0.25, 0.9191]], "relaxed_in": "r²SCAN+rVV10", "starting_structure": "a calculated one from the Alexandria database"}, "values": {"magnetic_order": "antiferromagnetic", "kind_of_order_is_decided_in_this_method": true, "net_moment_μB_per_formula_unit": 0.0, "site_moments_μB": {"Co": [1.71, -1.71], "Ti": [0.14, -0.14], "S3": [0.04, -0.04]}, "list_of_orders": [{"order": "the ground state's order (spins opposed in all of the Co–Co pairs at 2.72 Å, none at 7.61 Å and all at 7.94 Å)", "energy_meV_per_magnetic_atom": -75}, {"order": "spins opposed in all of the Co–Co pairs at 2.72 Å, none at 7.61 Å and none at 7.94 Å", "energy_meV_per_magnetic_atom": -73}, {"order": "spins opposed in all of the Co–Co pairs at 2.72 Å, all at 7.61 Å and none at 7.94 Å", "energy_meV_per_magnetic_atom": -73}, {"order": "spins opposed in half of the Co–Co pairs at 2.72 Å, none at 7.61 Å and half at 7.94 Å", "energy_meV_per_magnetic_atom": -71}, {"order": "parallel spins", "energy_meV_per_magnetic_atom": 0}]}, "ground_state": {"method": "r²SCAN+rVV10", "program": "dft", "energy_above_hull_meV_per_atom": 87}, "notes_on_the_results": {"notes": ["By their coarse meshes of k-points, the list's energies can be several meV off.", "The crystal's relaxation moved far from the starting structure.", "Spins are opposed in all of the Co–Co pairs at 2.72 Å and in none at 3.48 Å. The spins form alternating (001) layers, 2.1 to 6.9 Å apart.", "This is the lowest state found from 28 collinear starts. The list's distances and energies, per Co, are from rougher runs with fewer k-points, on one structure close to the final one. With the two compared states relaxed and with the full k-points, this state lies 72 meV per Co below parallel spins. The list leaves out further states, from −2.0 up. In the list, the state at 0 is a metal.", "By our own fit to the orders' energies, the couplings compete. So a non-collinear order, which this search leaves out, may be lower."]}}